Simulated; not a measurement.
{"fragment": "NH2NH", "formula": "H3N2", "covered_by": "NH*, 8 in the cell, or 7.8 a nm²", "face": "Ir(111)", "about": "Part of a network of reactions for the thermal atomic layer deposition of Ir on itself. The slab was cut from the crystal at rev-vdW-DF2's lattice (a = 3.859 Å), and is 11.1 Å thick, with its lowest 67% of atoms held. In rev-vdW-DF2's tests of this slab with Cl, CO and an adatom, a finer k-mesh than the energies' moved an energy of adsorption by up to 0.02 eV (1.0%), a wider cell (where the site was the same) by 0.05 eV (2.3%), and more held layers by 0.06 eV (2.9%), where the percentages are of those energies' mean size.", "method": "Plane-wave PAW DFT in our DFT code. rev-vdW-DF2 made the structures and vibrations, from starts that learned potentials proposed, and r²SCAN+rVV10, optB88-vdW and RPBE are single points on those structures. optB88-vdW is close kin to rev-vdW-DF2, so their agreement shows little. RPBE has no dispersion, so it binds large fragments too weakly, to the slab and to each other. A star marks what is adsorbed. Energies are electronic, with no zero-point energy unless they say so. PET-MAD ran with D3 dispersion. The slab is Ir96, with its lowest 64 atoms held, in a cell of 1.03 nm² by 27.5 Å, with a dipole correction. Its k-mesh is 2×2 shifted for structures and 3×3 shifted for energies, which are extrapolated from a Gaussian smearing of 0.2 eV. Each energy had a search for lower electronic states. rev-vdW-DF2's also tested for a magnet, and the other methods have spin only where it found one. In a bond or a structure the slab's atoms are marked (s) and the layer's (l), and z is from the slab's highest atom under the layer alone. Atoms count as bonded within 1.22 times the sum of their covalent radii plus 0.1 Å, and hollows of different stacking aren't told apart. Wavenumbers are with the slab held still, so by the reduced mass the stretch of a bond to one of its atoms is too low, by up to about half where that atom is much the lighter. The layer is held still too, so the stretch of a heavy atom's bond to one of its light atoms can be several times too low. The layer's copies are spectators, and whatever the equation names is added to them. Every structure has that same count, which stay whole on the slab but are arranged anew, and its energy is taken against the layer alone, as its own search arranged it, which needn't be the lowest way. What is added can squeeze the spectators into the rest of a small cell, which can cost more than on a wide face at this coverage. Only a metal atom that is added, bare or in a complex, may bond to spectators, and not if one of its ligands is their like. Any other bond to one counts as another species, and so as another step. Whether such a layer would form, or last at a process's temperature, isn't tested here.", "the_layer_alone_in_rev-vdW-DF2": {"copies_by_their_bonds": {"N to 3 Ir": 8}}, "known_errors": ["Against 9 binding energies of H, O and small molecules on Ru, Rh and Ir, derived from measurements, the mean absolute error was 0.33 eV (29% of the mean size) in rev-vdW-DF2, 0.49 (43%) in r²SCAN+rVV10, 0.33 (29%) in optB88-vdW and 0.29 (25%) in RPBE. In rev-vdW-DF2, all of them were too strong. RPBE's error is mostly that of NH₃ and two alkanes, which it binds too weakly or not at all. In rev-vdW-DF2, 7 differences between them of over 0.2 eV (0.61 on average) were 25% off, and 100% had the right sign. So rev-vdW-DF2 missed our pass mark (0.2 eV and 25%, with differences under 50% off and 85% right in sign). Trends between faces are barely tested. No measured case had a halogen, a precursor or a large ligand, or was on Mo or a compound.", "That check is of clean faces. Among spectators only two values were checked, water's binding among O on Ru and CO's barrier to burning among O on Rh (with 0.44 of a layer, against the measured 0.5), and the mean absolute error was 0.18 eV (20% of the mean size) in rev-vdW-DF2, 0.33 (37%) in r²SCAN+rVV10, 0.18 (21%) in optB88-vdW and 0.27 (30%) in RPBE. These are too few for a pass.", "A lower arrangement may exist. A fragment that is no step's reactant has seldom had such a start.", "Of 161 random states and tops on covered faces, a search twice as long from another seed found one lower by over 0.1 eV for 29 (18%), by 1.12 eV at most, and only a higher one for 25. It found one for 1 of the 2 that had none.", "In 14 random cases with no spin in the narrower cells, VASP's r²SCAN+rVV10 gave the saddles' heights over their two ends within 0.008 eV of this program's on average (1.0% of their mean size), and 0.04 eV at worst."], "search": "The learned potential PET-MAD relaxed 72 starts, and then 32 changes to the lowest. Some were set aside, as a spectator broke up (15 starts). Another learned potential relaxed the lowest again. DFT relaxed 5 of the proposed structures.", "reaction": "2 NH3(g) → NH2NH* + 1.5 H2(g)", "its_energy_eV": {"covered": {"rev-vdW-DF2": 1.62, "r²SCAN+rVV10": 1.56, "optB88-vdW": 1.64, "RPBE": 2.75, "range": "1.19 eV, 63% of their mean size (0.08 eV without RPBE)", "signs": "agree"}, "clean": {"rev-vdW-DF2": 0.34, "r²SCAN+rVV10": 0.27, "optB88-vdW": 0.41, "RPBE": 1.41}}, "rise_from_the_clean_face_eV": {"rev-vdW-DF2": 1.28, "r²SCAN+rVV10": 1.28, "optB88-vdW": 1.23, "RPBE": 1.34, "range": "0.11 eV, 9% of their mean size (0.05 eV without RPBE)", "signs": "agree"}, "in_rev-vdW-DF2": {"bonded": "N to 1 Ir (×2)", "bonded_on_the_clean_face": "N to 2 Ir; N to 1 Ir", "bonds_to_the_slab_Å": {"N1–Ir(s)": [2.1], "N3–Ir(s)": [2.15]}, "own_bonds_Å": {"N1–H2": 1.03, "N1–N3": 1.48, "N3–H4": 1.03, "N3–H5": 1.03}, "bader_charge_e": -0.25, "bader_charges_e": {"N1": -0.62, "H2": 0.31, "N3": -0.66, "H4": 0.35, "H5": 0.38}, "work_function_eV": {"the_layer_alone": 2.9, "with_it": 2.6}, "wavenumbers_cm-1": "170 210 219 386 505 605 701 793 1040 1107 1361 1514 3276 3295 3373", "to_the_nearest_spectators_Å": ["H2–N(l) 2.54", "H4–N(l) 2.87", "N1–N(l) 3.12"], "structure_Å": "N1 0.00 0.00 1.89; H2 0.70 0.67 2.25; N3 0.72 -1.29 1.90; H4 1.57 -1.26 2.47; H5 0.07 -2.01 2.26; Ir(s) -0.17 0.46 -0.15; Ir(s) 1.13 -1.82 -0.14; N(l) 2.48 2.09 1.14; N(l) 3.92 -0.26 1.15; N(l) -2.84 -1.09 1.17"}, "run_times": ["a search for a fragment's layers with the learned potential PET-MAD (136 atoms): 1,955 s on 16 vCPUs (AMD EPYC).", "anneals by molecular dynamics, and relaxations with a learned potential, and not DFT (112 atoms): 103 s on one shared H100.", "relaxations with a learned potential, and not DFT, 2 runs (112 to 117 atoms): 1 to 2 s each on one shared H100.", "rev-vdW-DF2 relaxation of a slab in our DFT code, 10 runs (112 to 117 atoms): 80 to 210 s each on 16 vCPUs (AMD EPYC, Intel Xeon).", "rev-vdW-DF2 single point on a slab in our DFT code, with a search for lower electronic states, 3 runs (112 to 117 atoms): 135 to 1,460 s each on 16 vCPUs (AMD EPYC, Intel Xeon).", "a search for a fragment's poses with the learned potential PET-MAD (101 atoms): 131 s on 16 vCPUs (AMD EPYC).", "a search for a fragment's poses among spectators with the learned potential PET-MAD (117 atoms): 425 s on 16 vCPUs (Intel Xeon).", "r²SCAN+rVV10 single point on a slab in our DFT code, with a search for lower electronic states, 2 runs (112 to 117 atoms): 229 to 855 s each on 16 vCPUs (AMD EPYC, Intel Xeon).", "optB88-vdW single point on a slab in our DFT code, with a search for lower electronic states, 2 runs (112 to 117 atoms): 57 to 61 s each on 16 vCPUs (AMD EPYC).", "RPBE single point on a slab in our DFT code, with a search for lower electronic states, 2 runs (112 to 117 atoms): 57 to 97 s each on 16 vCPUs (AMD EPYC).", "rev-vdW-DF2 force constants of an adsorbate by finite differences in our DFT code (117 atoms): 865 s on 16 vCPUs (AMD EPYC)."]}